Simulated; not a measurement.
{"material": "amorphous SiO₂/largely crystalline HfO₂ with an oxide layer of 75% Mg and 25% Sr", "family": "dipole layers between amorphous silica and largely crystalline hafnia", "design": {"dopant": "Sr", "codopant": "Mg", "share": 75}, "added_cations_1e14_per_cm2": {"Mg": 5.44, "Sr": 1.81}, "method": "Learned potentials made this structure. NEP89 quenched the two films, and PET-MAD relaxed them, and then, with every mass set to 25 u, melted the middle of the stack at 5000 K, held it at 3200 K for 4.5 ps, cooled it to 1400 K in 9 ps and then to 100 K, and relaxed it. r²SCAN at 500 eV (PAW, Γ point, dipole correction) then relaxed it for up to 12 steps, towards 0.12 eV/Å. Atoms tagged 0 stayed where the potentials put them, and those tagged 2 moved as one body. The undoped stacks' and crystalline oxides' values were calculated beforehand in the DFT code, with the same PAW files. A threshold shift is the vacuum step of a blank, which is the same stack with a layer of HfO₂, less this stack's.", "check_against_measurements": "This method missed its check: for six elements, differences between mean shifts were 0.32 V off, where 0.25 was allowed and predicting no change gives 0.44. That supports a large change's direction, and not its size. The other quantities are unchecked. Measured with Sr alone, in other stacks: the most negative of five caps of unknown dose (Kirsch et al., Applied Physics Letters, 2008), whose shifts were 0.25 to 0.6 V in size (Sivasubramani et al., VLSI Symposium 2007).", "limits": "There is no silicon channel, gate metal or fixed charge, and the layer was put at the interface by hand. The potentials have no explicit long-range electrostatics. PET-MAD's energies favour large dipoles more than r²SCAN's do, so it probably exaggerates differences between layers. The slab's free faces can set its gap. The melt's height is fixed by an assumed volume for each oxide, which the added thickness mostly repeats.", "note": "This is one small glass. Its step scatters from glass to glass by 0.6 to 1.2 V, depending on the layer, so only the mean of many is a prediction. A state's shares are as the DFT code divides it among the atoms, and another division would give other shares.", "zero_of_the_shifts": "The blank only adds HfO₂ to HfO₂, which should shift nothing, yet its vacuum step lies 0.26 ± 0.05 V from that of the stack with no layer, for an unknown cause. So the zero of these shifts is unsure by about that much, and those from the blank were mostly more negative than the measured ones.", "threshold_shift_of_all_cells_V": {"mean": -0.595, "standard_error": 0.08, "cells": 128, "mean_from_the_stack_with_no_layer": -0.33}, "r2SCAN": {"vacuum_step_hafnia_less_silica_eV": -0.775, "slab_gap_eV": 3.411, "highest_filled_state_shares": {"Si": 0.0, "O": 0.95, "Hf": 0.05, "Sr": 0.0, "Mg": 0.0}, "lowest_empty_state_shares": {"Si": 0.0, "O": 0.44, "Hf": 0.56, "Sr": 0.0, "Mg": 0.0}, "threshold_shift_V": -0.386, "largest_force_left_eV_per_angstrom": 0.074, "dopants": {"Mg": {"effective_coordination_number": 4.59, "oxygen_bond_angstrom": 2.049, "share_of_its_oxygens_on_Si": 0.55, "share_of_its_oxygens_on_Hf": 0.64}, "Sr": {"effective_coordination_number": 5.6, "oxygen_bond_angstrom": 2.526, "share_of_its_oxygens_on_Si": 0.64, "share_of_its_oxygens_on_Hf": 0.64}}, "Si_O_Si_bridges": 39, "oxygens_on_one_Si": 18, "O_O_bonds": 0}, "structure_from_the_learned_potentials": {"cell_angstrom": [10.5, 10.5, 29.0], "elements": "Si Si O O Si O Si O Si Si O O O O O O Si O O Si O O Si O O O O O Si O O O O Si O O Si Si O O Si O Si Si O O Si Si O O O O O O Si O O O O O O O Si O O Si O Si Si O O Si O O O O O O Hf O Hf O O O Hf O O O O O O O Hf O O Hf O O O Hf O Hf Hf Hf Hf O Hf O Hf Hf O Hf O O O O O Hf O O Hf Hf O O Hf Hf O O O O O O O O O Hf Hf O O O Hf O Hf Hf Sr Sr Mg Mg Mg O Mg O O O O Mg O O O Mg", "tags": "0101000011100001110111100100111111100110000111000101011000111001111011102221111221112111112212221111212212212112212121122121211112111222112111121111111111111111", "positions_angstrom": [[4.026, 0.804, 6.334], [7.729, 3.362, 12.306], [7.85, 9.579, 5.487], [7.786, 3.987, 8.936], [6.425, 9.243, 6.245], [7.815, 1.216, 8.701], [9.622, 6.257, 6.163], [5.628, 2.714, 8.981], [3.356, 6.571, 13.646], [2.644, 2.606, 10.911], [0.682, 5.619, 11.94], [0.784, 2.546, 5.642], [5.471, 4.987, 5.694], [0.204, 5.222, 5.462], [9.85, 6.064, 7.781], [3.318, 8.179, 13.938], [7.199, 2.544, 9.384], [1.872, 9.955, 9.76], [6.724, 6.075, 7.755], [7.128, 5.493, 9.225], [10.292, 4.356, 9.813], [3.602, 3.878, 10.439], [0.096, 4.208, 11.387], [9.876, 7.841, 5.816], [8.093, 5.905, 5.653], [5.658, 5.422, 16.647], [2.8, 4.302, 5.582], [1.184, 4.244, 7.655], [10.051, 4.56, 16.291], [5.197, 9.767, 12.958], [1.602, 6.157, 9.516], [2.275, 1.973, 9.476], [6.788, 3.646, 19.078], [4.69, 3.993, 9.233], [5.595, 5.17, 9.906], [3.598, 0.368, 7.867], [8.024, 10.09, 8.611], [1.753, 6.513, 11.105], [7.775, 10.088, 12.57], [4.524, 2.376, 6.177], [1.084, 0.961, 5.946], [5.212, 10.276, 5.861], [9.383, 9.387, 6.057], [8.866, 9.404, 11.621], [9.225, 3.98, 12.166], [2.455, 9.993, 12.381], [1.238, 4.073, 6.043], [2.177, 0.593, 8.656], [4.113, 4.438, 7.834], [3.552, 0.151, 14.743], [6.049, 7.687, 5.846], [3.199, 6.363, 11.914], [2.629, 0.649, 5.465], [7.851, 6.324, 10.326], [3.672, 9.657, 13.414], [6.734, 9.429, 7.847], [9.28, 9.691, 7.662], [1.032, 0.646, 7.533], [7.276, 2.422, 11.014], [1.259, 3.11, 11.6], [1.288, 8.004, 11.378], [10.432, 10.447, 5.364], [4.257, 4.004, 6.277], [8.305, 9.504, 10.073], [6.738, 4.626, 12.469], [1.364, 9.612, 11.259], [9.135, 7.937, 12.22], [0.467, 5.274, 8.675], [0.431, 0.829, 15.263], [3.442, 1.743, 11.969], [10.379, 10.157, 11.586], [6.55, 6.152, 6.16], [5.429, 9.802, 22.824], [7.894, 8.382, 21.481], [2.879, 9.925, 22.937], [6.304, 2.11, 16.92], [8.584, 1.178, 17.466], [0.056, 1.003, 20.898], [3.22, 2.293, 13.952], [10.402, 9.953, 22.98], [9.73, 1.379, 22.627], [2.141, 6.081, 14.52], [0.129, 8.297, 20.903], [4.506, 9.325, 17.086], [9.497, 4.716, 22.494], [9.582, 3.127, 15.756], [8.933, 2.466, 19.484], [7.228, 7.933, 17.057], [3.486, 3.53, 15.737], [10.378, 4.743, 20.728], [2.99, 6.583, 22.865], [7.918, 4.531, 21.31], [2.604, 10.017, 16.588], [0.494, 3.042, 22.774], [8.363, 6.408, 22.955], [6.65, 9.987, 21.254], [6.9, 10.484, 15.354], [9.606, 9.517, 18.201], [5.295, 5.092, 20.83], [7.582, 6.145, 15.938], [5.458, 1.326, 21.018], [5.717, 8.421, 18.358], [4.134, 8.265, 22.375], [1.823, 3.038, 21.248], [7.078, 1.701, 18.66], [2.646, 8.292, 20.961], [1.535, 9.988, 21.331], [7.307, 6.182, 19.43], [4.185, 1.079, 22.628], [10.35, 1.064, 18.728], [3.68, 4.077, 18.411], [9.556, 8.058, 22.532], [0.303, 6.468, 22.836], [5.437, 8.362, 20.62], [2.724, 4.83, 21.02], [1.302, 2.564, 19.18], [5.711, 1.769, 23.636], [5.348, 5.066, 18.721], [1.74, 8.293, 17.145], [8.581, 2.988, 23.336], [6.86, 6.357, 21.438], [2.436, 2.886, 17.458], [7.969, 0.898, 21.906], [4.535, 6.883, 18.581], [4.253, 4.966, 22.529], [5.229, 4.235, 14.896], [6.691, 10.218, 19.132], [1.454, 10.108, 19.222], [7.241, 4.185, 15.198], [3.41, 3.043, 22.698], [1.23, 6.538, 19.25], [5.278, 2.114, 14.384], [1.033, 4.37, 16.892], [5.482, 6.795, 22.812], [2.664, 1.174, 21.106], [1.617, 6.492, 21.267], [7.9, 2.074, 15.484], [3.498, 1.211, 17.214], [5.942, 4.321, 23.316], [0.916, 1.119, 16.896], [0.61, 8.356, 18.753], [1.106, 9.843, 15.127], [8.678, 4.498, 19.379], [6.771, 2.836, 22.396], [2.732, 6.135, 16.996], [0.293, 7.653, 14.086], [5.174, 0.747, 16.015], [6.358, 0.897, 12.993], [6.86, 9.014, 13.981], [8.952, 5.028, 17.485], [4.843, 5.012, 11.892], [9.366, 0.581, 15.109], [1.301, 1.912, 14.439], [3.885, 3.979, 13.224], [4.87, 6.087, 13.924], [8.254, 9.793, 16.74], [7.45, 7.151, 14.261], [7.744, 2.24, 13.439], [9.666, 5.862, 15.363], [7.892, 6.43, 12.29]]}, "structure_after_r2SCAN": {"cell_angstrom": [10.5, 10.5, 29.0], "elements": "Si Si O O Si O Si O Si Si O O O O O O Si O O Si O O Si O O O O O Si O O O O Si O O Si Si O O Si O Si Si O O Si Si O O O O O O Si O O O O O O O Si O O Si O Si Si O O Si O O O O O O Hf O Hf O O O Hf O O O O O O O Hf O O Hf O O O Hf O Hf Hf Hf Hf O Hf O Hf Hf O Hf O O O O O Hf O O Hf Hf O O Hf Hf O O O O O O O O O Hf Hf O O O Hf O Hf Hf Sr Sr Mg Mg Mg O Mg O O O O Mg O O O Mg", "tags": "0101000011100001110111100100111111100110000111000101011000111001111011102221111221112111112212221111212212212112212121122121211112111222112111121111111111111111", "positions_angstrom": [[4.026, 0.804, 6.334], [7.713, 3.395, 12.257], [7.85, 9.579, 5.487], [7.795, 3.99, 8.853], [6.425, 9.243, 6.245], [7.815, 1.216, 8.701], [9.622, 6.257, 6.163], [5.628, 2.714, 8.981], [3.288, 6.632, 13.585], [2.671, 2.625, 10.885], [0.646, 5.643, 11.911], [0.784, 2.546, 5.642], [5.471, 4.987, 5.694], [0.204, 5.222, 5.462], [9.85, 6.064, 7.781], [3.211, 8.241, 13.884], [7.21, 2.561, 9.34], [1.828, 9.941, 9.724], [6.724, 6.075, 7.755], [7.157, 5.488, 9.206], [10.311, 4.336, 9.814], [3.604, 3.906, 10.41], [0.104, 4.203, 11.392], [9.876, 7.841, 5.816], [8.093, 5.905, 5.653], [5.462, 5.464, 16.569], [2.8, 4.302, 5.582], [1.184, 4.244, 7.655], [9.85, 4.615, 16.221], [5.068, 9.804, 12.874], [1.581, 6.186, 9.492], [2.268, 1.976, 9.47], [6.493, 3.69, 19.004], [4.711, 4.008, 9.226], [5.623, 5.179, 9.891], [3.598, 0.368, 7.867], [8.024, 10.09, 8.611], [1.698, 6.558, 11.077], [7.666, 10.132, 12.504], [4.524, 2.376, 6.177], [1.084, 0.961, 5.946], [5.212, 10.276, 5.861], [9.383, 9.387, 6.057], [8.789, 9.443, 11.602], [9.249, 3.939, 12.19], [2.327, 10.067, 12.329], [1.238, 4.073, 6.043], [2.177, 0.593, 8.656], [4.113, 4.438, 7.834], [3.407, 0.227, 14.647], [6.049, 7.687, 5.846], [3.151, 6.431, 11.859], [2.629, 0.649, 5.465], [7.916, 6.308, 10.29], [3.548, 9.718, 13.338], [6.734, 9.429, 7.847], [9.28, 9.691, 7.662], [1.032, 0.646, 7.533], [7.32, 2.471, 10.955], [1.304, 3.136, 11.616], [1.191, 8.036, 11.354], [10.432, 10.447, 5.364], [4.257, 4.004, 6.277], [8.247, 9.466, 10.054], [6.743, 4.675, 12.384], [1.261, 9.64, 11.209], [9.082, 7.989, 12.219], [0.467, 5.274, 8.675], [0.257, 0.882, 15.158], [3.488, 1.751, 11.92], [10.285, 10.212, 11.517], [6.55, 6.152, 6.16], [5.081, 9.882, 22.718], [7.547, 8.462, 21.376], [2.531, 10.005, 22.831], [6.091, 2.174, 16.824], [8.344, 1.202, 17.368], [-0.28, 1.104, 20.789], [3.063, 2.35, 13.872], [10.054, 10.033, 22.874], [9.383, 1.458, 22.522], [2.07, 6.126, 14.45], [-0.215, 8.362, 20.792], [4.341, 9.39, 16.951], [9.15, 4.796, 22.389], [9.401, 3.175, 15.697], [8.665, 2.551, 19.343], [7.012, 7.992, 16.931], [3.286, 3.546, 15.65], [10.046, 4.822, 20.629], [2.642, 6.663, 22.759], [7.571, 4.61, 21.205], [2.434, 10.08, 16.482], [0.146, 3.122, 22.668], [8.016, 6.488, 22.849], [6.302, 10.067, 21.148], [6.713, 10.544, 15.212], [9.386, 9.53, 18.005], [4.959, 5.166, 20.721], [7.395, 6.202, 15.845], [5.11, 1.406, 20.913], [5.514, 8.477, 18.243], [3.786, 8.345, 22.27], [1.476, 3.118, 21.142], [6.832, 1.754, 18.56], [2.299, 8.372, 20.856], [1.187, 10.068, 21.225], [6.997, 6.258, 19.317], [3.838, 1.158, 22.522], [10.11, 1.134, 18.608], [3.417, 4.154, 18.312], [9.208, 8.137, 22.426], [-0.044, 6.548, 22.73], [5.1, 8.436, 20.513], [2.376, 4.91, 20.915], [1.019, 2.639, 19.055], [5.363, 1.849, 23.53], [5.087, 5.133, 18.62], [1.567, 8.379, 17.075], [8.233, 3.068, 23.23], [6.512, 6.437, 21.332], [2.213, 2.931, 17.358], [7.622, 0.978, 21.8], [4.304, 6.959, 18.443], [3.905, 5.046, 22.424], [5.054, 4.261, 14.861], [6.41, 10.287, 19.044], [1.153, 10.202, 19.147], [7.073, 4.24, 15.126], [3.062, 3.122, 22.593], [0.918, 6.596, 19.133], [5.129, 2.174, 14.333], [0.84, 4.436, 16.791], [5.134, 6.874, 22.706], [2.316, 1.254, 21.001], [1.269, 6.572, 21.161], [7.719, 2.135, 15.418], [3.301, 1.263, 17.145], [5.594, 4.401, 23.21], [0.714, 1.171, 16.792], [0.374, 8.428, 18.638], [0.953, 9.904, 15.017], [8.371, 4.558, 19.288], [6.423, 2.915, 22.291], [2.493, 6.204, 16.926], [0.207, 7.694, 14.056], [5.0, 0.779, 15.926], [6.225, 0.934, 12.965], [6.704, 9.03, 13.868], [8.729, 5.076, 17.4], [4.827, 5.071, 11.872], [9.193, 0.626, 15.021], [1.136, 1.96, 14.34], [3.79, 4.035, 13.156], [4.801, 6.139, 13.85], [8.073, 9.839, 16.556], [7.336, 7.19, 14.161], [7.611, 2.276, 13.387], [9.503, 5.93, 15.302], [7.882, 6.445, 12.247]]}, "run_times": ["melt and quench of 2 cells with the learned potential PET-MAD, 64 runs (160 atoms): 2,382 to 5,599 s each on 4 vCPUs (AMD EPYC, Intel Xeon).", "r²SCAN relaxation, 128 runs (160 atoms): 110 to 929 s each on 16 vCPUs (AMD EPYC, Intel Xeon).", "HSE06 single point, 4 runs (160 atoms): 426 to 671 s each on 16 vCPUs (AMD EPYC)."]}